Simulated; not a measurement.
{"formula": "ScZrInGa", "space_group": "P4mm", "property": "Bader charges", "method": {"name": "r²SCAN, with Bader's analysis of the density", "program": "our DFT code", "known_error": "In our tests on over 100 crystals, our DFT code's and VASP's mean charges of an element differed by 0.01 e in the median, and by about 0.3 e at most, in perchlorates, where our DFT code's match a calculation with all the electrons."}, "notes": ["A Bader charge is not an oxidation state: in a salt it's usually smaller, and in an alloy it also counts how the atoms share the space.", "Our own script averages the atoms' charges, and gives any maximum of the density on a bond between two like atoms of a non-metal or metalloid to those atoms.", "Electrons between the atoms, as in an electride, count as an atom's unless the density has a maximum there.", "The remaining notes are on the crystal's structure and ground state.", "r²SCAN can give a metal moments that are too large, or that the real one lacks, and can choose the wrong order."], "caution": "The crystal's structure or ground state is in some doubt; see the notes after the results.", "structure": {"cell": {"a": 3.087, "c": 8.524}, "sites": [["Sc", "1a", 0, 0, 0], ["Zr", "1a", 0, 0, 0.4568], ["In", "1b", 0.5, 0.5, 0.7285], ["Ga", "1b", 0.5, 0.5, 0.2263]], "relaxed_in": "r²SCAN", "starting_structure": "a calculated one from the Alexandria database"}, "values": {"mean_charges_e": {"Sc": 1.28, "Zr": 0.94, "In": -0.96, "Ga": -1.26}, "mean_basin_volumes_Å3": {"Sc": 13.1, "Zr": 17.5, "In": 27.4, "Ga": 23.3}}, "ground_state": {"method": "r²SCAN", "program": "our DFT code", "energy_above_hull_meV_per_atom": 93, "magnetic_order": "ferromagnetic", "kind_of_order_is_decided_in_this_method": false}, "notes_on_the_results": {"notes": ["The remaining notes are on the crystal's structure and ground state.", "The magnetic order is undecided, since the lowest states are too close to rank with confidence."]}, "run_times": {"this_property": ["Our DFT code, r²SCAN single point with Bader charges (4 atoms, 3,200 k-points, spin-polarised): 2.0 min on 4 vCPUs (AMD EPYC)."]}}